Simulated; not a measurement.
{"formula": "Zr2NiIr", "space_group": "Amm2", "property": "plasma frequency and Fermi velocity", "method": {"name": "r²SCAN", "program": "The DFT code and BoltzTraP2 26.3.1", "known_error": "In our tests on 28 metals, its plasma frequencies missed the measured ones by 13% in the median and were mostly too high, most of all in the magnets Fe and FeSn, at 1.7 and 2.6 times the measured."}, "notes": ["BoltzTraP2 interpolated the bands from 1224 irreducible k-points. The sums over the Fermi surface are at 300 K, without spin–orbit coupling. The plasma frequency is Drude's, unscreened. All electrons are taken to have one mean free path λ, which isn't calculated. Correlations that make electrons heavier are left out."], "caution": "The crystal's structure or ground state is in some doubt; see the notes after the results.", "values": {"plasma_frequency_eV": 4.17, "rms_fermi_velocity_1e5_m_per_s": 3.89, "resistivity_times_mean_free_path_1e-16_ohm_m2": 12.0, "lowest_plasma_frequency_eV": 3.54, "highest_plasma_frequency_eV": 4.6, "resistivity_times_mean_free_path_along_best_axis_1e-16_ohm_m2": 10.1, "resistivity_times_mean_free_path_along_worst_axis_1e-16_ohm_m2": 15.5}, "structure": {"cell": {"a": 4.188, "b": 3.332, "c": 10.085}, "sites": [["Zr", "2a", 0, 0, 0], ["Zr", "2b", 0.5, 0, 0.282], ["Ni", "2a", 0, 0, 0.7308], ["Ir", "2b", 0.5, 0, 0.5555]], "relaxed_in": "r²SCAN", "starting_structure": "a calculated one from the Alexandria database"}, "ground_state": {"method": "r²SCAN", "program": "dft", "energy_above_hull_meV_per_atom": 16, "magnetic_order": "none"}, "notes_on_the_results": {"notes": ["The plasma frequency is 4.60 eV along b, 4.30 along a and 3.54 along c, with a root mean square of 4.17. On their own k-mesh, these sums have 0.77 states per eV and atom at the Fermi level.", "The resistivity times λ is 10.1 × 10⁻¹⁶ Ω m² along b, 11.5 along a and 15.5 along c, with a harmonic mean of 12.0.", "The remaining notes are on the crystal's structure and ground state.", "The crystal lies 16 meV per atom above another structure of this formula, one built by analogy with a form of NiIrGe₂, in space group Pmn2_1."]}, "run_times": {"this_property": ["r²SCAN single point with band energies, 4 runs (4 atoms, 648 k-points): from 14 s (bands at 192 k-points) to 23 s (bands at 320 k-points) on 4 vCPUs (Intel Xeon), summing to 77 s.", "r²SCAN single point with band energies (4 atoms, 648 k-points, bands at 1,224 k-points): 15 s on 16 vCPUs (Intel Xeon).", "BoltzTraP2, band interpolation and Boltzmann transport, 3 runs (4 atoms): from 4 s (3 bands, 192 irreducible k-points) to 10 s (4 bands, 1,224 irreducible k-points) on 4 vCPUs (AMD EPYC), summing to 19 s.", "Together these used 10 vCPU-minutes."]}}